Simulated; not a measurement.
{"formula": "Ba2MgPt4Zn3", "space_group": "P-4m2", "property": "plasma frequency and Fermi velocity", "method": {"name": "r²SCAN", "program": "The DFT code and BoltzTraP2 26.3.1", "known_error": "In our tests on 28 metals, its plasma frequencies missed the measured ones by 13% in the median and were mostly too high, most of all in the magnets Fe and FeSn, at 1.7 and 2.6 times the measured."}, "notes": ["BoltzTraP2 interpolated the bands from 252 irreducible k-points. The sums over the Fermi surface are at 300 K, without spin–orbit coupling. The plasma frequency is Drude's, unscreened. All electrons are taken to have one mean free path λ, which isn't calculated. Correlations that make electrons heavier are left out."], "structure": {"cell": {"a": 4.387, "c": 10.904}, "sites": [["Ba", "2g", 0, 0.5, 0.2608], ["Mg", "1a", 0, 0, 0], ["Pt", "1c", 0.5, 0.5, 0.5], ["Pt", "1d", 0, 0, 0.5], ["Pt", "2g", 0, 0.5, 0.8626], ["Zn", "1b", 0.5, 0.5, 0], ["Zn", "2g", 0, 0.5, 0.6217]], "relaxed_in": "r²SCAN", "starting_structure": "a calculated one from the Alexandria database"}, "values": {"plasma_frequency_eV": 3.81, "rms_fermi_velocity_1e5_m_per_s": 6.04, "resistivity_times_mean_free_path_1e-16_ohm_m2": 23.2, "lowest_plasma_frequency_eV": 3.12, "highest_plasma_frequency_eV": 4.11, "resistivity_times_mean_free_path_along_best_axis_1e-16_ohm_m2": 20.3, "resistivity_times_mean_free_path_along_worst_axis_1e-16_ohm_m2": 32.7}, "ground_state": {"method": "r²SCAN", "program": "dft", "energy_above_hull_meV_per_atom": 41, "magnetic_order": "none"}, "notes_on_the_results": {"notes": ["The plasma frequency is 4.11 eV in the ab plane and 3.12 along c, with a root mean square of 3.81. On their own k-mesh, these sums have 0.32 states per eV and atom at the Fermi level.", "The resistivity times λ is 20.3 × 10⁻¹⁶ Ω m² in the ab plane and 32.7 along c, with a harmonic mean of 23.2."]}, "run_times": {"this_property": ["r²SCAN single point with band energies (10 atoms, 256 k-points, bands at 50 k-points): 30 s on 4 vCPUs (AMD EPYC).", "r²SCAN single point with band energies, 4 runs (10 atoms, 256 k-points): from 14 s (bands at 105 k-points) to 38 s (bands at 320 k-points) on 16 vCPUs (AMD EPYC), summing to 1.7 min.", "BoltzTraP2, band interpolation and Boltzmann transport, 3 runs (10 atoms, 8 bands): from 7 s (105 irreducible k-points) to 8 s (252 irreducible k-points) on 4 vCPUs (Intel Xeon), summing to 23 s.", "Together these used 31 vCPU-minutes."]}}